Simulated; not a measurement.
{"formula": "C11H13BrO2Se", "space_group": "Cc", "property": "spin–orbit splittings at the band edges", "method": {"name": "r²SCAN with spin–orbit coupling", "program": "dft", "known_error": "In our tests on 11 semiconductors with no atom heavier than tellurium, r²SCAN's split-off energies were typically 5% under the measured ones (in Carrier and Wei, arXiv:cond-mat/0403409), while its gaps are usually too narrow, and its spin splittings have had only one test against measurement (Sakano et al., arXiv:1205.3005)."}, "notes": ["The bands, and so the gap, were made self-consistent with spin–orbit coupling, with no atom moved.", "Coordinates of k are in the reciprocal axes of the conventional cell.", "The remaining notes are on the crystal's structure and ground state.", "In a crystal of molecules, the gap in r²SCAN+rVV10 was typically 35 to 45% narrower than by G₀W₀ in our tests."], "structure": {"cell": {"a": 9.213, "b": 16.884, "c": 8.385, "beta": 118.94}, "sites": [["C", "4a", 0, 0.0603, 0], ["C", "4a", 0.0155, 0.4115, 0.7453], ["C", "4a", 0.0802, 0.3866, 0.6346], ["C", "4a", 0.1388, 0.4208, 0.9439], ["C", "4a", 0.2451, 0.0793, 0.9788], ["C", "4a", 0.2556, 0.2807, 0.0236], ["C", "4a", 0.2724, 0.1316, 0.5729], ["C", "4a", 0.2852, 0.3654, 0.992], ["C", "4a", 0.3142, 0.1028, 0.8681], ["C", "4a", 0.3464, 0.0721, 0.166], ["C", "4a", 0.4824, 0.1201, 0.9464], ["H", "4a", 0.0349, 0.3592, 0.3631], ["H", "4a", 0.0265, 0.113, 0.0856], ["H", "4a", 0.039, 0.007, 0.0839], ["H", "4a", 0.084, 0.4082, 0.0314], ["H", "4a", 0.1396, 0.2566, 0.9162], ["H", "4a", 0.169, 0.1308, 0.4347], ["H", "4a", 0.183, 0.4821, 0.9721], ["H", "4a", 0.294, 0.0539, 0.2512], ["H", "4a", 0.3268, 0.1908, 0.6067], ["H", "4a", 0.3592, 0.2421, 0.0499], ["H", "4a", 0.366, 0.0886, 0.5845], ["H", "4a", 0.4011, 0.3875, 0.1031], ["H", "4a", 0.3678, 0.4426, 0.4045], ["O", "4a", 0.0789, 0.0667, 0.89], ["O", "4a", 0.2052, 0.1097, 0.6878], ["Se", "4a", 0.3114, 0.363, 0.7696], ["Br", "4a", 0.2357, 0.2711, 0.2498]], "relaxed_in": "r²SCAN+rVV10", "starting_structure": "a measured one from the Crystallography Open Database"}, "values": {"r²SCAN_gap_without_the_coupling_eV": 2.96, "r²SCAN_gap_with_the_coupling_eV": 2.96, "valence_top_at": "zone-boundary point k = (0, 1, 0)", "conduction_bottom_at": "near k = (0.5, 0.17, −0.5)", "valence_spin_splitting_meV": 0, "valence_spin_splitting_coefficient_α_eV_Å": "under 0.05", "conduction_spin_splitting_meV": 0, "conduction_spin_splitting_coefficient_α_eV_Å": "under 0.05"}, "ground_state": {"method": "r²SCAN+rVV10", "program": "dft", "energy_above_hull_meV_per_atom": 211, "magnetic_order": "none"}, "notes_on_the_results": {"notes": ["Without the coupling, neither edge is a threefold level that lies clear of the other bands, so no split-off energy is given.", "Spins at the valence edge: the band's two branches lie within 1 meV of each other. Near the zone-boundary point k = (0, 1, 0) they have no splitting that is linear in k, or one with a coefficient under 0.05 eV Å.", "Spins at the conduction edge: the band's two branches lie within 1 meV of each other. Near the zone-boundary point k = (0.5, 0.5, −0.5) they have no splitting that is linear in k, or one with a coefficient under 0.05 eV Å. The fit gives about 0.041, which is too small to be resolved here.", "The remaining notes are on the crystal's structure and ground state.", "Its volume ends 6% smaller than in the measured structure from which it began. The calculation leaves out thermal and zero-point expansion."]}, "run_times": {"this_property": ["r²SCAN single point, 2 runs (56 atoms): 5 s (16 k-points) and 14 s (80 k-points) on 16 vCPUs (AMD EPYC).", "r²SCAN single point with band energies, 3 runs (56 atoms, 16 k-points): from 14 s (bands at 32 k-points) to 43 s (bands at 52 k-points) on 16 vCPUs, summing to 83 s.", "r²SCAN+SOC single point with band energies (56 atoms, 16 k-points, with a search for the band edges over many further k-points): 4.4 min on 16 vCPUs (Intel Xeon).", "Together these used 98 vCPU-minutes."]}}